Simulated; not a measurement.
{"property": "capture of carriers at a defect's level", "host": "α-Al₂O₃", "formula": "Al2O3", "space_group": "R-3c", "defect": "Hf on a site of Al next to La on a site of Al", "symbol": "Hf_Al–La_Al", "level": "(+2/+1)", "series": ["Capture at the levels of Hf_Al–La_Al in α-Al₂O₃", "Capture at the (+2/+1) level of Hf_Al in α-Al₂O₃, alone and with a neighbouring defect", "Capture at the (+2/+1) level of La_Al in α-Al₂O₃, alone and with a neighbouring defect"], "method": "Every value is calculated by DFT, and not measured, in our plane-wave PAW DFT code. Each is under its method's name: the screened hybrid HSE06; DD-r²SCAN, which is r²SCAN with a share of 1/ε∞ = 0.322 of unscreened exact exchange; the middle-range hybrid HISS; or plain r²SCAN, whose gap is too narrow. The cell has 190 sites, on r²SCAN's lattice, with one mean-value k-point and smooth cutoffs centred on 510 eV (HSE06 and HISS) and 540 eV (DD-r²SCAN and r²SCAN). Each charge's start came from a search of many sites, shapes and spins in r²SCAN and HSE06, on an earlier build. HSE06 relaxed those starts. To find two states that a downhill path joins, one charge's structure is then given the other charge and relaxed. Each method relaxed both states at those spins, and followed each along the line through the minima, with closed shells kept unpolarised. Lower electronic states were searched for at both minima's structures, and not at the other points. The points take a looser SCF tolerance than the default, which moved a test's energy by under 0.2 meV. Where the carrier leaves its orbital on the defect, the difference of the two curves is extended as a straight line. Levels have Kumagai and Oba's correction (Phys. Rev. B 89, 195205), and count from that method's own band edges. The ions beyond the cell are added, as a second vibration that a point charge displaces, to the relaxation energies, Huang–Rhys factors, light, barriers and cross-sections. Cross-sections follow Alkauskas, Yan and Van de Walle (Phys. Rev. B 90, 075202), on each method's anharmonic curves. All take HSE06's electron–phonon coupling with the bands within 26 meV of the edge, uncorrected for the cell's charge, and a point charge's Sommerfeld factor at HSE06's harmonic mean mass. That analysis is by our own code. There is no spin–orbit coupling, dispersion term, vibrational entropy or narrowing of the gap by vibrations.", "lab_check": {"result": "This kind missed most of the marks that were set before it was compared with measurements. Only its levels passed. The figures are HSE06's, mostly for Si, Ge and GaN, and no gate oxide or silicon nitride was checked.", "levels": "Passed in HSE06 and DD-r²SCAN, and missed in the other two. 55 of 57 were found, and missed by 0.13 eV on average (10% of the gap), and by up to 0.67. DD-r²SCAN's missed by 0.13, HISS's by 0.18 and r²SCAN's by 0.28. Differences within a host missed by 0.14 eV, which is 90% of their mean size, though those over 0.2 eV had the right sign in 93% of pairs. The only three in oxides (Ga₂O₃ and ZnO) were all about 0.4 eV too shallow (34 to 71% of their depth). HSE06's gaps of GaN and AlN are 8% too narrow, and the other hybrids' 5 to 16% too wide. Oxides' gaps may be further off.", "relaxation_energies": "Missed. 20 were too large by 0.17 eV on average (53% of the measured mean), as an offset and not a factor, and the other hybrids' were larger still. In GaN about 0.07 eV of that comes from how the measured ones are defined. Changes within a host were good to 28%, and those over 0.1 eV had the right sign in 96% of pairs. Ten phonon energies were 37% too low, largely as they leave out the ions beyond the cell.", "light": "Missed. All 16 energies were too low, by 0.45 eV on average (17%; DD-r²SCAN's missed by 12% and HISS's by 11%) and by up to 1.3 in ZnO, though changes over 0.2 eV within a host all had the right sign. Ten widths in GaN were within 11% on average, but their order was unreliable.", "cross_sections": "Missed badly. 30 of 44 got a value. The 16 that release under three times their relaxation energy were off by a median factor of 10, and by up to 10⁵. The other 14 were off by a median factor of about 6,000, and by up to 10¹⁰ or more, nearly all too low, as were all 7 at attractive centres.", "barriers": "Missed. The cross-sections' own had a value for only 11, which missed by 0.02 eV on average, or as much as their size. Of the 16 classical barriers on the curves, 8 were under 0.1 eV, and the rest were 0.12 to 2.3 eV. So a high barrier or a small cross-section here doesn't show that the real capture is slow."}, "known_error": "A random sample, of 69 levels of 25 defects, was repeated in HSE06 in a cell about twice as large, at one k-point. In gaps over 2 eV the levels moved by 0.3% of the gap on average, the relaxation energies by 1.5% of their mean and the barriers by 5% of theirs. In narrower gaps those were 1.3%, 7% and 27%, the last mostly in a few cases. Cross-sections typically moved under twofold, but at worst by over 10⁵ (in Ge). By the later, fuller set of those repeats, about one in nine distances between the minima, and one in seven Huang–Rhys factors, moved by 10% or more. Searching 26 crossings in all coordinates changed their barriers by about 20% of their mean, and lowered 5 by over 0.1 eV. In a small cell, VASP's HSE06 repeated 172 sums of the two relaxation energies to 0.3% of their mean in the wider gaps, and to 0.5% in the narrower. In one more it ended in another electronic state, and was 55% higher. A barrier that rests on an extended curve is rough. Searching 61 defects again, with three times the random moves, found a lower state at 7 of their 183 stable charges (4%).", "definitions": "Q is the mass-weighted distance along the straight line from the higher charge's minimum (x = 0) to the lower's (x = 1). A charge's relaxation energy is its energy at the other's structure above its own minimum. Its phonon energy is from the cell's curvature along Q about that minimum, and its Huang–Rhys factor counts the phonons in its relaxation. A barrier on the curves is the least classical energy at which the two states meet, with the carrier at its band's edge. Tunnelling or a crossing off the line can make a real activation energy far lower, and a repulsive centre's field adds to it. Marcus's is (released − λ)²/4λ, for the mean relaxation energy λ, where the two are within twofold. A capture is inverted if it releases more than the final charge's relaxation energy. Light's energies are vertical ones, between the level and that band's edge. They're given where they lie in the gap and both charges keep the carrier on the defect, and don't show that it glows. A width is at half height, for a Gaussian. It takes one vibration along the line for all those in the cell, and so is narrower than they would give wherever soft and stiff ones both take part. A cross-section is for direct capture by many phonons alone, into one final structure, and is the coefficient over √(3kT/m), with the density-of-states mass. It leaves out capture through excited or hydrogen-like states, other vibrations, Auger capture and light, so a real one can be far larger. The carrier is taken to be in its band, though many oxides trap holes by themselves. A host's atom between the sites, with an empty site beside it, has sometimes just swung aside by about 1 Å, with its bonds whole. A small v is a vacancy.", "notes_with_values_in_HSE06_unless_they_name_another_method": ["Some of these results are doubtful; see the notes after them."], "band_gap_eV": {"HSE06": 8.11, "DD-r²SCAN": 10.15, "HISS": 9.45, "r²SCAN": 7.15}, "level_above_valence_band_eV": {"HSE06": 0.47, "DD-r²SCAN": 1.43, "HISS": 0.89, "r²SCAN": -0.08}, "distance_between_the_minima_u½Å": {"HSE06": 1.97, "DD-r²SCAN": 2.26, "HISS": 2.2, "r²SCAN": 1.3}, "longest_move_of_an_atom_Å": {"HSE06": 0.18, "DD-r²SCAN": 0.22, "HISS": 0.21, "r²SCAN": 0.08}, "part_of_each_relaxation_energy_from_ions_beyond_the_cell_eV": 0.39, "states": [{"charge": 2, "net_spin_μB": 1, "structure_in_HSE06": "One Hf lies on a 6-fold site of Al, with 6 O at 1.99 to 2.09 Å. One La lies 0.63 Å from a 6-fold site of Al, with 11 O at 2.13 to 3.06 Å. Those two atoms are 3.28 Å apart.", "relaxation_is_a_rough_one_from_an_extended_curve_in": "r²SCAN", "relaxation_energy_eV": {"HSE06": 0.98, "DD-r²SCAN": 1.37, "HISS": 1.33, "r²SCAN": 0.61}, "phonon_energy_meV": {"HSE06": 44, "DD-r²SCAN": 46, "HISS": 46, "r²SCAN": 34}, "Huang_Rhys_factor": {"HSE06": 17.0, "DD-r²SCAN": 25.0, "HISS": 24.0, "r²SCAN": 9.9}}, {"charge": 1, "net_spin_μB": 0, "structure_in_HSE06": "One Hf lies on a 6-fold site of Al, with 6 O at 2.01 to 2.07 Å. One La lies 0.64 Å from a 6-fold site of Al, with 9 O at 2.13 to 2.77 Å. Those two atoms are 3.27 Å apart.", "relaxation_energy_eV": {"HSE06": 1.67, "DD-r²SCAN": 1.93, "HISS": 1.93, "r²SCAN": 0.82}, "phonon_energy_meV": {"HSE06": 54, "DD-r²SCAN": 54, "HISS": 54, "r²SCAN": 46}, "Huang_Rhys_factor": {"HSE06": 27.0, "DD-r²SCAN": 32.0, "HISS": 32.0, "r²SCAN": 13.0}}], "electron_capture": {"reaction": "Hf_Al–La_Al(+2) + e⁻ → Hf_Al–La_Al(+1)", "centre": "attractive", "energy_released_eV": {"HSE06": 7.64, "DD-r²SCAN": 8.72, "HISS": 8.55, "r²SCAN": 7.23}, "barrier_rests_on_an_extended_curve_in": "r²SCAN", "barrier_on_the_curves_eV": {"HSE06": "over 2.5", "DD-r²SCAN": "over 2.5", "HISS": "over 2.5", "r²SCAN": "over 2.5"}, "Marcus's_barrier_eV": {"HSE06": "over 2.5", "DD-r²SCAN": "over 2.5", "HISS": "over 2.5", "r²SCAN": "over 2.5"}, "emitted_light_eV": {"HSE06": 5.98, "DD-r²SCAN": 6.79, "HISS": 6.62, "r²SCAN": 6.41}, "its_width_at_0_K_eV": {"HSE06": 0.81, "DD-r²SCAN": 0.81, "HISS": 0.82, "r²SCAN": 0.62}, "absorbed_light_that_frees_the_carrier_eV": {"DD-r²SCAN": 10.09}, "doubts_on_the_cross_section": "In HSE06 the capture releases over three times its relaxation energy, where one vibration gives far too little, and other routes usually take over. An attractive centre often captures much faster through its hydrogen-like states.", "direct_multiphonon_cross_section_at_300_K_cm²": {"HSE06": "under 1e-24", "DD-r²SCAN": "under 1e-24", "HISS": "under 1e-24", "r²SCAN": "under 1e-24"}, "in_HSE06": {"coupling_eV_per_u½Å": 0.022, "coupling_taken_at": "Hf_Al–La_Al(+2)", "Sommerfeld_factor_at_300_K": 20.0}}, "hole_capture": {"reaction": "Hf_Al–La_Al(+1) + h⁺ → Hf_Al–La_Al(+2)", "centre": "repulsive", "energy_released_eV": {"HSE06": 0.47, "DD-r²SCAN": 1.43, "HISS": 0.89, "r²SCAN": -0.08}, "barrier_rests_on_an_extended_curve_in": "HSE06, DD-r²SCAN and HISS", "barrier_on_the_curves_eV": {"DD-r²SCAN": 0.0, "HISS": 0.07}, "Marcus's_barrier_eV": {"HSE06": 0.14, "DD-r²SCAN": 0.01, "HISS": 0.08, "r²SCAN": 0.22}, "emitted_light_eV": {"DD-r²SCAN": 0.06}, "absorbed_light_that_frees_the_carrier_eV": {"HSE06": 2.14, "DD-r²SCAN": 3.36, "HISS": 2.82, "r²SCAN": 0.74}, "doubts_on_the_cross_section": "With the coupling at Hf_Al–La_Al(+1) instead, HSE06 gives 6.1e-20 cm², though that coupling may be another orbital's.", "direct_multiphonon_cross_section_at_300_K_cm²": {"HSE06": 2.4e-18, "DD-r²SCAN": 7.7e-17, "HISS": 1e-17, "r²SCAN": 1.2e-20}, "its_range_among_the_hybrids_in_decades": 1.5, "in_HSE06": {"coupling_eV_per_u½Å": 0.068, "coupling_taken_at": "Hf_Al–La_Al(+2)", "Sommerfeld_factor_at_300_K": 0.0013, "coefficient_at_300_K_cm³_per_s": 1.9e-11, "cross_section_cm²": {"150 K": 2.1e-19, "450 K": 9.7e-18}, "its_activation_energy_near_300_K_eV": 0.09}}, "agreement_between_methods": {"the_level_lies": {"in the gap's lower half": "HSE06, DD-r²SCAN and HISS", "outside the gap": "r²SCAN"}, "the_lower_barrier_on_the_curves_is": {"the hole's": "HSE06, DD-r²SCAN, HISS and r²SCAN"}, "the_electron's_capture_is": {"inverted": "HSE06, DD-r²SCAN, HISS and r²SCAN"}, "the_hole's_capture_is": {"not inverted": "HSE06, HISS and r²SCAN", "inverted": "DD-r²SCAN"}, "range_of_λ_among_the_hybrids_as_percent_of_its_mean": 22}, "atoms_in_HSE06": {"orbital_that_takes_the_carrier": "By Löwdin's projections at x = 0.5 and one k-point, which can make like atoms differ, it has 35% on O12 (mostly p), 33% on O9 (mostly p) and 7% on La1 (mostly p), and 10% on the half of the atoms that is furthest from the defect.", "bonds_and_near_distances_that_change_most_Å_from_+2_to_+1": ["O12–Al2 2.238 → 2.005", "O9–O12 2.08 → 2.29", "Al4–O12 1.931 → 1.799", "Al2–O10 1.811 → 1.914", "Al1–O9 1.899 → 1.809", "Al3–O14 1.885 → 1.972", "O11–La1 3.197 → 3.111"], "columns": "atom | place at x = 0, in Å from the defect's middle | move to x = 1, in Å | moments at x = 0 and 1, in μB | Bader charges likewise", "nearest_atoms": ["Hf1 | -0.04 0.01 -1.64 | 0.01 0.00 0.02 | 0.00 0.00 | 2.75 2.74", "La1 | 0.04 -0.01 1.64 | -0.08 0.01 0.01 | 0.04 0.00 | 2.12 2.10", "O1 | -1.03 1.50 -2.52 | 0.00 -0.01 0.00 | 0.00 0.00 | -1.60 -1.61", "O2 | -0.83 -1.61 -2.52 | 0.01 0.00 -0.01 | 0.00 0.00 | -1.61 -1.61", "O3 | 1.75 0.11 -2.53 | 0.00 0.00 0.00 | 0.00 0.00 | -1.61 -1.61", "O4 | -1.62 0.01 -0.30 | -0.02 -0.01 -0.02 | 0.01 0.00 | -1.57 -1.58", "O5 | 0.78 1.38 -0.31 | -0.01 0.02 -0.01 | 0.00 0.00 | -1.58 -1.58", "O6 | 0.77 -1.39 -0.32 | 0.00 0.00 0.00 | 0.00 0.00 | -1.58 -1.58", "O7 | -1.17 -1.74 1.87 | -0.02 -0.04 0.00 | 0.01 0.00 | -1.61 -1.63", "O8 | -0.98 1.84 1.87 | -0.02 0.04 0.01 | 0.01 0.00 | -1.61 -1.63", "O9 | 2.23 -0.21 1.91 | -0.14 0.11 -0.04 | 0.34 0.00 | -1.36 -1.63", "O10 | 0.65 -1.43 3.93 | 0.03 -0.01 -0.02 | 0.00 0.00 | -1.71 -1.71", "Al1 | 2.50 1.46 2.77 | -0.03 -0.02 -0.04 | 0.01 0.00 | 2.58 2.59", "Al2 | 2.36 -1.42 3.33 | 0.10 0.04 -0.14 | 0.01 0.00 | 2.58 2.59", "O11 | -3.14 -0.12 1.86 | 0.01 0.00 0.00 | 0.00 0.00 | -1.72 -1.72", "O12 | 3.93 -1.40 1.73 | 0.00 -0.06 0.09 | 0.48 0.00 | -1.28 -1.72", "O13 | -0.74 4.14 1.82 | 0.00 0.03 0.00 | 0.00 0.00 | -1.72 -1.72", "Al3 | 4.79 0.07 0.95 | -0.04 -0.08 0.06 | 0.01 0.00 | 2.59 2.59", "Al4 | 4.77 -2.81 2.75 | 0.00 0.02 -0.06 | 0.01 0.00 | 2.59 2.59", "O14 | 5.47 1.29 -0.32 | 0.01 -0.02 0.01 | 0.00 0.00 | -1.72 -1.72"]}, "curves_in_HSE06": {"columns": "x | Q in u½Å | the cell's energy in eV above its own minimum, of Hf_Al–La_Al(+2) | of Hf_Al–La_Al(+1). Brackets mark a point that the curve leaves out, as one charge's electrons are changing their state there or before it, and a dash one that wasn't obtained.", "points": ["-1.61 | -3.17 | 2.603 | 8.031", "-1.19 | -2.35 | 1.405 | 5.773", "-0.79 | -1.56 | 0.609 | 3.932", "-0.41 | -0.81 | 0.159 | 2.479", "0.00 | 0.00 | 0.000 | 1.273", "0.25 | 0.49 | 0.053 | 0.727", "0.50 | 0.99 | 0.197 | 0.328", "0.75 | 1.48 | 0.392 | 0.083", "1.00 | 1.97 | (0.580) | 0.000", "1.33 | 2.61 | (0.744) | 0.148", "1.65 | 3.26 | – | 0.611", "1.98 | 3.90 | – | 1.413", "2.31 | 4.55 | – | 2.616"]}, "host_crystal": {"primitive_cell_Å": ["-4.7596 0.0000 0.0000", "2.3798 -4.1219 0.0000", "-2.3798 1.3740 4.3321"], "supercell_matrix": [[-2, -3, -1], [0, 2, -1], [3, 0, -1]], "nearest_image_Å": 12.7, "means_over_directions_in_r²SCAN": {"optical_permittivity": 3.1, "static_permittivity": 10.1, "mean_longitudinal_optical_phonon_meV": 108}, "masses_of_one_band_and_valley_in_HSE06": {"electron": {"density_of_states": 0.38, "harmonic_mean": 0.38}, "hole": {"density_of_states": 2.1, "harmonic_mean": 0.9}}}, "notes_on_the_results": {"notes_with_values_in_HSE06_unless_they_name_another_method": ["In HSE06, DD-r²SCAN and HISS the carrier changes its orbital on the defect between the minima. The curves keep to one orbital, so barriers beyond that change are less sure.", "In r²SCAN the level lies outside the gap, so one of the two charges would give up its carrier to a band."]}, "run_times": ["HSE06 relaxation and search for lower electronic states in our DFT code, 3 runs (190 atoms): 19 to 32 s each on one H100.", "HSE06 in our DFT code: both charges' relaxations, the points of both curves, and the searches for lower electronic states (190 atoms): 155 s on one H100.", "HSE06 relaxation of the perfect supercell, and band edges in the primitive cell, in our DFT code (190 atoms): 22 s on one H200.", "HSE06 electron–phonon couplings with the band edges in our DFT code (190 atoms): 112 s on one H100.", "DD-r²SCAN in our DFT code: both charges' relaxations, the points of both curves, and the searches for lower electronic states (190 atoms): 242 s on one H100.", "DD-r²SCAN relaxation of the perfect supercell, and band edges in the primitive cell, in our DFT code (190 atoms): 14 s on one H200.", "HISS in our DFT code: both charges' relaxations, the points of both curves, and the searches for lower electronic states (190 atoms): 214 s on one H100.", "HISS relaxation of the perfect supercell, and band edges in the primitive cell, in our DFT code (190 atoms): 28 s on one H200.", "r²SCAN in our DFT code: both charges' relaxations, the points of both curves, and the searches for lower electronic states (190 atoms): 740 s on 32 vCPUs (AMD EPYC 9755).", "r²SCAN relaxation of the perfect supercell, and band edges in the primitive cell, in our DFT code (190 atoms): 12 s on 32 vCPUs (AMD EPYC)."]}